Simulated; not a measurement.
{"formula": "ScIr3B4", "space_group": "P6_3/m", "property": "Bader charges", "method": {"name": "r²SCAN, with Bader's analysis of the density", "program": "our DFT code", "known_error": "In our tests on over 100 crystals, our DFT code's and VASP's mean charges of an element differed by 0.01 e in the median, and by about 0.3 e at most, in perchlorates, where our DFT code's match a calculation with all the electrons."}, "notes": ["Sites are numbered by element in the order of the structure's list, and are given only where an element's atoms differ by 0.05 e or more.", "A Bader charge is not an oxidation state: in a salt it's usually smaller, and in an alloy it also counts how the atoms share the space.", "Our own script averages the atoms' charges, and gives any maximum of the density on a bond between two like atoms of a non-metal or metalloid to those atoms.", "Electrons between the atoms, as in an electride, count as an atom's unless the density has a maximum there.", "The values leave out spin–orbit coupling."], "values": {"mean_charges_e": {"Sc": 1.7, "Ir": -0.63, "B": 0.05}, "charges_of_unlike_sites_e": {"B1": -0.11, "B2": 0.1}, "mean_basin_volumes_Å3": {"Sc": 9.0, "Ir": 16.4, "B": 6.9}}, "structure": {"cell": {"a": 7.58, "c": 3.457}, "sites": [["Sc", "2c", "1/3", "2/3", 0.25], ["Ir", "6h", 0.3295, 0.0766, 0.25], ["B", "2b", 0, 0, 0], ["B", "6h", 0.4516, 0.4014, 0.25]], "relaxed_in": "r²SCAN", "starting_structure": "a measured one from the Crystallography Open Database"}, "ground_state": {"method": "r²SCAN", "program": "our DFT code", "energy_above_hull_meV_per_atom": 0, "magnetic_order": "none"}, "run_times": {"this_property": ["Our DFT code, r²SCAN single point with Bader charges (16 atoms, 686 k-points): 14 s on 16 vCPUs (AMD EPYC)."]}}